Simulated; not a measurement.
{"formula": "Bi2SnTe4", "space_group": "Cmcm", "property": "electric field gradients and quadrupole couplings", "method": {"name": "r²SCAN+rVV10", "program": "dft", "known_error": "In our tests on 74 crystals, 83 quadrupole couplings of various elements lay typically 10% from the measured ones, and within 25% four times in five, though small ones can be far off."}, "notes": ["The gradients are for atoms at rest. Vzz is the tensor's principal value of largest size. A coupling is the size of eQVzz/h, for the isotope's tabulated quadrupole moment Q (Stone, IAEA, INDC(NDS)-0833, 2021, and for Bi arXiv:2503.19488). A site's number counts its element's sites in the structure's order. The gradients are calculated with harder PAW data than usual, which can change the gradients at elements other than Bi by about a tenth.", "Spin–orbit coupling is left out, which can move the gradients at and beside Bi, Sn and Te. In our tests it moved some heavy elements' by next to nothing, and Bi's in Bi₂Se₃ by over half.", "The remaining notes are on the crystal's structure and ground state.", "Without spin–orbit coupling, the gap in r²SCAN+rVV10 of a compound of Pb, Bi or Po can be far wider than the real one, as it is in PbTe and Bi₂Te₃.", "With spin–orbit coupling a gap in r²SCAN+rVV10 is usually too narrow, so it needn't be nearer the real one than the gap without."], "structure": {"cell": {"a": 4.387, "b": 14.582, "c": 15.125}, "sites": [["Bi", "8f", 0, 0.358, 0.0617], ["Sn", "4c", 0, 0.0899, 0.25], ["Te", "4a", 0, 0, 0], ["Te", "4c", 0, 0.4528, 0.25], ["Te", "8f", 0, 0.2762, 0.6248]], "relaxed_in": "r²SCAN+rVV10", "starting_structure": "a calculated one from the Alexandria database"}, "values": {"sites": {"Bi": {"Vzz_1e21_V_per_m2": 3.28, "asymmetry": 0.68, "Vzz_axis": "at 60° to its shortest bond (to Te)", "isotope": "209Bi", "quadrupole_coupling_size_MHz": 33.4, "highest_NQR_line_MHz": 5.36}, "Sn": {"Vzz_1e21_V_per_m2": 21.4, "asymmetry": 0.19}, "Te1": {"Vzz_1e21_V_per_m2": -34.4, "asymmetry": 0.13}, "Te2": {"Vzz_1e21_V_per_m2": -2.52, "asymmetry": 0.31}, "Te3": {"Vzz_1e21_V_per_m2": -9.33, "asymmetry": 0.22}}}, "ground_state": {"method": "r²SCAN+rVV10", "program": "dft", "energy_above_hull_meV_per_atom": 69, "magnetic_order": "none"}, "notes_on_the_results": {"notes": ["By Löwdin's projections, Bi's p orbital along the axis of Vzz holds 0.85 electrons, and the two across it 0.87 each on average. These counts move charge from anions to cations, so they compare only between sites with like neighbours, and to about 0.03 electron. In our tests an imbalance of under 0.2 electron followed the gradient poorly.", "The remaining notes are on the crystal's structure and ground state.", "The crystal lies 69 meV per atom above another structure of this formula, one from the Materials Project in space group R-3m.", "Spin–orbit coupling takes the ground state's density of states at the Fermi level from 0.00 to 0.09 per eV per atom."]}, "run_times": {"this_property": ["r²SCAN+rVV10 single point with electric field gradients (14 atoms, 80 k-points, 800 eV cutoff): 2.4 min on 4 vCPUs (AMD EPYC).", "r²SCAN+rVV10 single point (14 atoms, 80 k-points): 45 s on 4 vCPUs (AMD EPYC).", "Together these used 12 vCPU-minutes."]}}